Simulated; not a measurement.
{"formula": "Ca2Zn4In3Ga", "space_group": "P-4m2", "property": "optical response and colour of a metal", "method": {"name": "r²SCAN", "program": "dft", "known_error": "In our tests on 21 metals, its reflectance near 633 nm missed the measured one by 4 percentage points in the median, but by 19 to 28 in copper, TiN and AuAl₂, and in an earlier test by 38 in VN."}, "notes": ["The spectrum is that of independent particles, without local fields or spin–orbit coupling. The free electrons' damping isn't calculated, but taken as 0.1 eV. The transitions between bands are smeared by 0.1 eV, and their lifetimes, which would smooth peaks and dips, are left out.", "A reflectance is a flat surface's at normal incidence, and the colour is that of its mirror reflection in daylight. They and ε are means over polarisations. The film is free-standing and has that mean ε, and the sunlight is AM1.5G. The sphere is far smaller than the wavelength, and a value for a range is a mean over photon energy. The dip is the lowest clear local minimum from 390 to 750 nm, and its place is only rough.", "The lowest plasmon is taken as the first energy at which ε₁ rises through zero with an ε₂ under 2, or under 5 if that zero is sharp. The strongest peak of energy loss can lie far higher. Over 8 eV ε₁ often grazes zero, so the plasmon can be many eV wide, and another zero could have counted. Its energy hasn't been tested against measurement."], "structure": {"cell": {"a": 4.301, "c": 11.692}, "sites": [["Ca", "2g", 0, 0.5, 0.2575], ["Zn", "1a", 0, 0, 0], ["Zn", "1b", 0.5, 0.5, 0], ["Zn", "2g", 0, 0.5, 0.6372], ["In", "1c", 0.5, 0.5, 0.5], ["In", "2g", 0, 0.5, 0.8602], ["Ga", "1d", 0, 0, 0.5]], "relaxed_in": "r²SCAN", "starting_structure": "a calculated one from the Alexandria database"}, "values": {"unscreened_plasma_energy_of_free_electrons_eV": 6.1, "least_unscreened_plasma_energy_over_polarisations_eV": 5.54, "polarisation_of_plasmon_and_onset": "across c", "lowest_plasmon_eV": 11.88, "interband_onset_eV": null, "reflectance_percent": {"450 nm": 55, "550 nm": 61, "633 nm": 59, "650 nm": 59}, "permittivity_at_633_nm": {"ε1": -2.4, "ε2": 23}, "dip_in_reflectance": {"wavelength_nm": 460, "reflectance_percent": 55}, "interband_ε2": {"0.5 eV": 25, "0.75 eV": 22, "1 eV": 15, "1.25 eV": 14, "1.5 eV": 19, "2 eV": 24, "3 eV": 18, "5 eV": 4.4}, "plasmonic_quality_−ε1/ε2_at_633_nm": 0.1, "colour_CIELAB": {"L*": 82, "a*": 0, "b*": 4, "C*": 4}, "sunlight_absorbed_by_an_opaque_piece_percent": 36, "daylight_through_a_10_nm_film_percent": 21, "width_of_hyperbolic_range_eV": 0.0, "absorption_of_a_small_sphere_in_water_um2_per_um3": {"400 to 700 nm": 14, "700 to 1350 nm": 6.2}, "mean_interband_ε2_from_800_to_2500_nm": 18}, "ground_state": {"method": "r²SCAN", "program": "dft", "energy_above_hull_meV_per_atom": 83, "magnetic_order": "none"}, "notes_on_the_results": {"notes": ["The free electrons' plasma energy is 6.10 eV (6.4 across c and 5.5 along c). The plasmon is given for light polarised across c, where the crystal conducts best. That polarisation's ε₁ first rises through zero at 1.48 eV, but with an ε₂ of 22 that is too damped to count as a plasmon. The lowest zero that is sharp, or has little loss, is the plasmon at 11.88 eV.", "Up to 8 eV, the mean ε₂ of the transitions between bands has a local peak of 27 at 1.7 eV. For light polarised across c, the ε₂ of the transitions between bands is already over 1 at 0.3 eV, the lowest energy that is looked at, so no onset is given. A clear window, in which it stays under 1 just above the plasmon, is looked for only where the plasmon lies under 5 eV.", "At 633 nm, by axis, ε is −5.8 + 23i across c and 4.4 + 24i along c. Depending on the polarisation, it reflects 61% across c and 54% along c, a contrast of 7 points.", "Between 0.5 and 5 eV, a small sphere of it in water absorbs with its most prominent peak at 1.30 eV, where its cross-section for each volume is 9.3 μm² per μm³ and ε is −3.2 + 10i for the polarisation that absorbs most. By 5 eV that cross-section has risen further, to 97. The sphere's plasmon needs ε₁ near −3.5 and a small ε₂.", "From 1.63 eV to 2.16 eV, ε₁ is negative for one polarisation and positive for another, and that is the widest of several such stretches. But to count as hyperbolic it has to be larger in size than ε₂ in both, and no such range is 0.05 eV wide. Within that stretch it comes nearest at 1.75 eV, where ε is −9.8 + 29i across c and 6.7 + 20i along c."]}, "run_times": {"this_property": ["r²SCAN single point with independent-particle optics (10 atoms, 294 k-points, 147-point k-mesh for the optics, 134 bands, k·p interpolation between the k-points): 79 s on 4 vCPUs (AMD EPYC)."]}}